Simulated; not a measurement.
{"formula": "NaAg2ICl6", "space_group": "P1", "property": "electric field gradients and quadrupole couplings", "method": {"name": "r²SCAN+rVV10", "program": "dft", "known_error": "In our tests on 74 crystals, 83 quadrupole couplings of various elements lay typically 10% from the measured ones, and within 25% four times in five, though small ones can be far off."}, "notes": ["The gradients are for atoms at rest. Vzz is the tensor's principal value of largest size. A coupling is the size of eQVzz/h, for the isotope's tabulated quadrupole moment Q (Stone, IAEA, INDC(NDS)-0833, 2021). A site's number counts its element's sites in the structure's order.", "Spin–orbit coupling is left out, which can move the gradients at and beside I. In our tests it moved some heavy elements' by next to nothing, and Bi's in Bi₂Se₃ by over half."], "caution": "Some of these results are doubtful; see the notes after them.", "values": {"sites": {"Na": {"Vzz_1e21_V_per_m2": -1.23, "asymmetry": 0.48, "isotope": "23Na", "quadrupole_coupling_size_MHz": 3.1, "highest_NQR_line_MHz": 1.61}, "Ag1": {"Vzz_1e21_V_per_m2": 9.59, "asymmetry": 0.51}, "Ag2": {"Vzz_1e21_V_per_m2": 7.66, "asymmetry": 0.36}, "I": {"Vzz_1e21_V_per_m2": -171, "asymmetry": 0.08, "isotope": "127I", "quadrupole_coupling_size_MHz": 2844, "highest_NQR_line_MHz": 852}, "Cl1": {"Vzz_1e21_V_per_m2": 8.77, "asymmetry": 0.87, "Vzz_axis": "at 27° to its shortest bond (to Ag)", "isotope": "35Cl", "quadrupole_coupling_size_MHz": 17.3, "highest_NQR_line_MHz": 9.68}, "Cl2": {"Vzz_1e21_V_per_m2": 27.5, "asymmetry": 0.19, "Vzz_axis": "towards a neighbouring I", "isotope": "35Cl", "quadrupole_coupling_size_MHz": 54.3, "highest_NQR_line_MHz": 27.3}, "Cl3": {"Vzz_1e21_V_per_m2": 22.2, "asymmetry": 0.14, "Vzz_axis": "towards a neighbouring I", "isotope": "35Cl", "quadrupole_coupling_size_MHz": 43.8, "highest_NQR_line_MHz": 22.0}, "Cl4": {"Vzz_1e21_V_per_m2": 23.5, "asymmetry": 0.16, "Vzz_axis": "towards a neighbouring I", "isotope": "35Cl", "quadrupole_coupling_size_MHz": 46.4, "highest_NQR_line_MHz": 23.3}, "Cl5": {"Vzz_1e21_V_per_m2": 15.3, "asymmetry": 0.51, "Vzz_axis": "towards a neighbouring I", "isotope": "35Cl", "quadrupole_coupling_size_MHz": 30.2, "highest_NQR_line_MHz": 15.7}, "Cl6": {"Vzz_1e21_V_per_m2": 8.41, "asymmetry": 0.52, "Vzz_axis": "at 23° to its shortest bond (to Ag)", "isotope": "35Cl", "quadrupole_coupling_size_MHz": 16.6, "highest_NQR_line_MHz": 8.67}}}, "structure": {"cell": {"a": 6.29, "b": 7.439, "c": 6.837, "alpha": 67.96, "beta": 92.81, "gamma": 65.66}, "sites": [["Na", "1a", 0, 0, 0], ["Ag", "1a", 0.2733, 0.4435, 0.9035], ["Ag", "1a", 0.8336, 0.4253, 0.3823], ["I", "1a", 0.5016, 1.005, 0.4967], ["Cl", "1a", 0.0786, 0.5897, 0.1676], ["Cl", "1a", 0.2974, 0.8124, 0.7395], ["Cl", "1a", 0.4576, 0.8485, 0.2372], ["Cl", "1a", 0.5479, 0.1923, 0.7232], ["Cl", "1a", 0.7124, 0.2094, 0.2316], ["Cl", "1a", 0.9235, 0.4054, 0.7549]], "relaxed_in": "r²SCAN+rVV10", "starting_structure": "a calculated one from the Alexandria database"}, "ground_state": {"method": "r²SCAN+rVV10", "program": "dft", "energy_above_hull_meV_per_atom": 73, "magnetic_order": "none"}, "notes_on_the_results": {"notes": ["By Löwdin's projections, Cl2's p orbital along the axis of Vzz holds 1.49 electrons, and the two across it 1.95 each on average; Cl3's p orbital along the axis of Vzz holds 1.54 electrons, and the two across it 1.94 each on average; Cl4's p orbital along the axis of Vzz holds 1.54 electrons, and the two across it 1.94 each on average. These counts move charge from anions to cations, so they compare only between sites with like neighbours, and to about 0.03 electron. In our tests such counts followed large changes of a gradient, but not always those of about 10%.", "Where the asymmetry is near 1, Vzz's sign and axis say little.", "The remaining notes are on the crystal's structure and ground state.", "The crystal's relaxation moved far from the starting structure.", "At its size, the gap in r²SCAN+rVV10 is typically 20 to 40% too narrow, by our tests, and can be under half the real one."]}, "run_times": {"this_property": ["r²SCAN+rVV10 single point with electric field gradients (10 atoms, 150 k-points): 22 s on 16 vCPUs (Intel Xeon).", "r²SCAN+rVV10 single point (10 atoms, 150 k-points): 19 s on 16 vCPUs (Intel Xeon).", "Together these used 11 vCPU-minutes."]}}